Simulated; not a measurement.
{"formula": "Lu2Sn2O7", "space_group": "Fd-3m", "property": "Seebeck coefficient against doping and temperature", "of": {"carriers": "electrons"}, "method": {"name": "Boltzmann equation at a constant relaxation time, on r²SCAN's bands with spin–orbit coupling", "program": "The DFT code and BoltzTraP2 26.3.1"}, "notes": ["BoltzTraP2 interpolated the bands from 46 k-points that symmetry leaves distinct, and misses further points near the edges by about 9 meV.", "Each mass is that of one parabolic band with as many electrons and the same conductivity or Seebeck coefficient.", "While one sign of carrier conducts, the coefficient depends on how the relaxation time changes with energy, and not on its length. The second set of values has scattering in proportion to the density of states, which in doped crystals missed measurements by more, nearly always falling short, and sometimes had the wrong sign.", "The highest power factor is sought among the dopings of 10¹⁷ to 10²¹ per cm³ that give the coefficient the carriers' own sign, and leave the Fermi level within 0.5 eV of the gap.", "Doping only moves the Fermi level in the static crystal's bands, which is crude at 10²¹ per cm³. Phonon drag and polarons are left out, and whether the crystal can be so doped or so heated isn't calculated.", "The remaining notes are on the crystal's structure and ground state.", "The gap in r²SCAN is typically 20 to 30% too narrow, by our tests."], "caution": "Some of these results are doubtful; see the notes after them.", "values": {"net_doping_per_cm3": [1e+18, 1e+19, 1e+20, 1e+21], "seebeck_coefficient_microvolt_per_K": {"300 K": [-353, -168, -48, null], "600 K": [-443, -250, -92, null], "900 K": [-498, -302, -128, null]}, "seebeck_coefficient_with_scattering_by_density_of_states_microvolt_per_K": {"300 K": [-303, -128, -27, null], "600 K": [-393, -202, -56, null], "900 K": [-445, -250, -84, null]}, "conductivity_over_relaxation_time_1e18_per_ohm_m_s": {"300 K": [0.082, 0.81, 7.4, null], "600 K": [0.079, 0.78, 7.3, null], "900 K": [0.076, 0.75, 7.1, null]}, "fermi_level_above_the_conduction_band_bottom_eV": {"300 K": [-0.04, 0.04, 0.22, null], "600 K": [-0.14, -0.01, 0.21, null], "900 K": [-0.25, -0.07, 0.19, null]}, "conductivity_mass_in_electron_masses": {"300 K": [0.34, 0.35, 0.38, null], "600 K": [0.36, 0.36, 0.39, null], "900 K": [0.37, 0.37, 0.4, null]}, "seebeck_mass_in_electron_masses": {"300 K": [0.33, 0.34, 0.35, null], "600 K": [0.34, 0.34, 0.35, null], "900 K": [0.34, 0.35, 0.35, null]}, "highest_power_factor_over_relaxation_time_1e10_W_per_m_K2_s": {"300 K": 2.4, "600 K": 6.5, "900 K": 12}, "doping_at_that_power_factor_per_cm3": {"300 K": 2e+19, "600 K": 5e+19, "900 K": 9e+19}, "seebeck_coefficient_at_that_power_factor_microvolt_per_K": {"300 K": -131, "600 K": -136, "900 K": -138}, "gap_of_these_bands_eV": 3.45}, "structure": {"origin_choice": 2, "cell": {"a": 10.3}, "sites": [["Lu", "16c", 0, 0, 0], ["Sn", "16d", 0.5, 0.5, 0.5], ["O", "8a", 0.125, 0.125, 0.125], ["O", "48f", 0.4098, 0.125, 0.125]], "relaxed_in": "r²SCAN", "starting_structure": "a calculated one from the Materials Project"}, "ground_state": {"method": "r²SCAN", "program": "dft", "energy_above_hull_meV_per_atom": 0, "magnetic_order": "none"}, "notes_on_the_results": {"notes": ["The bands have a gap of 3.45 eV, against a gap of 3.47 eV without spin–orbit coupling.", "Within 0.3 eV of their bottom, the conduction bands have minima at Γ (one valley).", "A null Seebeck coefficient at one doping is where the Fermi level would lie over 0.5 eV beyond the gap, which wasn't calculated."], "on_the_method": {"known_error": "In our only tests with gaps over 1 eV in r²SCAN, on three oxides and TiCoSb, whose gaps reach 2.2 eV, it fell short of all 14 measured coefficients, typically by a third."}}, "run_times": {"this_property": ["r²SCAN+SOC single point with band energies, 3 runs (22 atoms, 4×4×4 k-mesh): from 16 s (bands at 10 k-points) to 27 s (bands at 42 k-points) on 16 vCPUs (AMD EPYC), summing to 63 s.", "BoltzTraP2, band interpolation and Boltzmann transport (22 atoms, 15 bands, 46 irreducible k-points): 6 s on 4 vCPUs (AMD EPYC).", "BoltzTraP2, band interpolation and search for valleys (22 atoms, 15 bands, 46 irreducible k-points): 3 s on 4 vCPUs (AMD EPYC).", "Together these used 17 vCPU-minutes."]}}